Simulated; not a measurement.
{"formula": "SrGaN", "space_group": "P4/nmm", "property": "band gap", "method": {"name": "HSE06, without phonons or spin–orbit coupling", "program": "dft", "known_error": "In our tests HSE06 closed several narrow gaps, of up to 0.3 eV, and an optical one of 0.75 eV. A zero can also be false where the real crystal has a lower symmetry."}, "notes": ["The calculation keeps the crystal's symmetry, so it could miss a gap that needs orbitals or charges to order, or atoms to pair."], "values": {"band_gap_eV": 0.0}, "structure": {"origin_choice": 2, "cell": {"a": 3.805, "c": 7.744}, "sites": [["Sr", "2c", 0.25, 0.25, 0.1567], ["Ga", "2c", 0.25, 0.25, 0.5813], ["N", "2c", 0.25, 0.25, 0.8188]], "relaxed_in": "r²SCAN", "starting_structure": "a calculated one, made by putting other elements into a structure from the Materials Project or the Crystallography Open Database and relaxing it with the learned potential PET-OMat"}, "ground_state": {"method": "r²SCAN", "program": "dft", "energy_above_hull_meV_per_atom": 22, "band_gap_eV": 0.0, "magnetic_order": "none"}, "run_times": {"this_property": ["HSE06 single point with band energies (6 atoms, 128 k-points, bands at 1 k-point): 16 s on 16 vCPUs (AMD EPYC)."]}}